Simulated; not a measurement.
{"formula": "NbCoAuZn", "space_group": "P4mm", "property": "optical response and colour of a metal", "method": {"name": "r²SCAN", "program": "dft", "known_error": "In our tests on 21 metals, its reflectance near 633 nm missed the measured one by 4 percentage points in the median, but by 19 to 28 in copper, TiN and AuAl₂, and in an earlier test by 38 in VN."}, "notes": ["The spectrum is that of independent particles, without local fields or spin–orbit coupling. The free electrons' damping isn't calculated, but taken as 0.1 eV. The transitions between bands are smeared by 0.1 eV, and their lifetimes, which would smooth peaks and dips, are left out.", "A reflectance is a flat surface's at normal incidence, and the colour is that of its mirror reflection in daylight. They and ε are means over polarisations. The film is free-standing and has that mean ε, and the sunlight is AM1.5G. The sphere is far smaller than the wavelength, and a value for a range is a mean over photon energy. The dip is the lowest clear local minimum from 390 to 750 nm, and its place is only rough.", "r²SCAN puts the filled d bands of Au too high, so any transitions from them begin too low, in a true metal by some tenths of an eV. These are the figures of the magnetic order that is given, and can change much with that order. The plasma energy and colour can be far off if the moments are false.", "The lowest plasmon is taken as the first energy at which ε₁ rises through zero with an ε₂ under 2, or under 5 if that zero is sharp. The strongest peak of energy loss can lie far higher. Over 8 eV ε₁ often grazes zero, so the plasmon can be many eV wide, and another zero could have counted. Its energy hasn't been tested against measurement.", "The remaining notes are on the crystal's structure and ground state.", "r²SCAN puts the magnetic metals Cr, Fe and Co too low in energy beside many of their compounds, so one that has been made can seem unstable, most of all where that element is among its competing phases.", "r²SCAN can give a metal moments that are too large, or that the real one lacks, and can choose the wrong order."], "structure": {"cell": {"a": 2.886, "c": 7.124}, "sites": [["Nb", "1a", 0, 0, 0], ["Co", "1b", 0.5, 0.5, 0.2345], ["Au", "1b", 0.5, 0.5, 0.6984], ["Zn", "1a", 0, 0, 0.4369]], "relaxed_in": "r²SCAN", "starting_structure": "a calculated one from the Alexandria database"}, "values": {"unscreened_plasma_energy_of_free_electrons_eV": 4.95, "least_unscreened_plasma_energy_over_polarisations_eV": 3.57, "polarisation_of_plasmon_and_onset": "across c", "lowest_plasmon_eV": 13.36, "interband_onset_eV": null, "reflectance_percent": {"450 nm": 47, "550 nm": 56, "633 nm": 57, "650 nm": 59}, "permittivity_at_633_nm": {"ε1": -2.6, "ε2": 20}, "dip_in_reflectance": {"wavelength_nm": 450, "reflectance_percent": 47}, "interband_ε2": {"0.5 eV": 50, "0.75 eV": 38, "1 eV": 43, "1.25 eV": 35, "1.5 eV": 26, "2 eV": 20, "3 eV": 15, "5 eV": 10}, "plasmonic_quality_−ε1/ε2_at_633_nm": 0.13, "colour_CIELAB": {"L*": 79, "a*": -2, "b*": 8, "C*": 8}, "sunlight_absorbed_by_an_opaque_piece_percent": 39, "daylight_through_a_10_nm_film_percent": 22, "width_of_hyperbolic_range_eV": 0.0, "absorption_of_a_small_sphere_in_water_um2_per_um3": {"400 to 700 nm": 15, "700 to 1350 nm": 4.6}, "mean_interband_ε2_from_800_to_2500_nm": 37}, "ground_state": {"method": "r²SCAN", "program": "dft", "energy_above_hull_meV_per_atom": 38, "magnetic_order": "antiferromagnetic"}, "notes_on_the_results": {"notes": ["The free electrons' plasma energy is 4.95 eV (5.5 across c and 3.6 along c). The plasmon is given for light polarised across c, where the crystal conducts best. That polarisation's ε₁ first rises through zero at 2.62 eV, but with an ε₂ of 13 that is too damped to count as a plasmon. The lowest zero that is sharp, or has little loss, is the plasmon at 13.36 eV.", "For light polarised across c, the ε₂ of the transitions between bands is already over 1 at 0.3 eV, the lowest energy that is looked at, so no onset is given. A clear window, in which it stays under 1 just above the plasmon, is looked for only where the plasmon lies under 5 eV.", "At 633 nm, by axis, ε is −5.1 + 18i across c and 2.2 + 25i along c. Depending on the polarisation, it reflects 58% across c and 56% along c, a contrast of 3 points by the unrounded values.", "The absorption of a small sphere of it in water has no strong, clear peak between 0.5 and 5 eV, but rises to 52 μm² per μm³ by 5 eV. The sphere's plasmon needs ε₁ near −3.5 and a small ε₂.", "From 1.56 eV to 2.18 eV, ε₁ is negative for one polarisation and positive for another, and that is the widest of several such stretches. But to count as hyperbolic it has to be larger in size than ε₂ in both, and no such range is 0.05 eV wide. Within that stretch it comes nearest at 1.76 eV, where ε is −6.9 + 23i across c and 3.6 + 26i along c."]}, "run_times": {"this_property": ["r²SCAN single point with independent-particle optics (8 atoms, 2,048 k-points, 121 bands, k·p interpolation between the k-points, spin-polarised): 1.7 min on 16 vCPUs (AMD EPYC)."]}}